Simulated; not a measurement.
{"fragment": "Si2H6", "formula": "Si2H6", "covered_by": "Si*, 8 in the cell, or 7.8 a nm²", "face": "Ir(111)", "about": "Part of a network of reactions for the thermal atomic layer deposition of Ir on itself. The slab was cut from the crystal at rev-vdW-DF2's lattice (a = 3.859 Å), and is 11.1 Å thick, with its lowest 67% of atoms held. In rev-vdW-DF2's tests of this slab with Cl, CO and an adatom, a finer k-mesh than the energies' moved an energy of adsorption by up to 0.02 eV (1.0%), a wider cell (where the site was the same) by 0.05 eV (2.3%), and more held layers by 0.06 eV (2.9%), where the percentages are of those energies' mean size.", "method": "Plane-wave PAW DFT in our DFT code. rev-vdW-DF2 made the structures and vibrations, from starts that learned potentials proposed, and r²SCAN+rVV10, optB88-vdW and RPBE are single points on those structures. optB88-vdW is close kin to rev-vdW-DF2, so their agreement shows little. RPBE has no dispersion, so it binds large fragments too weakly, to the slab and to each other. A star marks what is adsorbed. Energies are electronic, with no zero-point energy unless they say so. PET-MAD ran with D3 dispersion. The slab is Ir96, with its lowest 64 atoms held, in a cell of 1.03 nm² by 30 Å, with a dipole correction. Its k-mesh is 2×2 shifted for structures and 3×3 shifted for energies, which are extrapolated from a Gaussian smearing of 0.2 eV. Each energy had a search for lower electronic states. rev-vdW-DF2's also tested for a magnet, and the other methods have spin only where it found one. In a bond or a structure the slab's atoms are marked (s) and the layer's (l), and z is from the slab's highest atom under the layer alone. Atoms count as bonded within 1.22 times the sum of their covalent radii plus 0.1 Å, and hollows of different stacking aren't told apart. Wavenumbers are with the slab held still, so by the reduced mass the stretch of a bond to one of its atoms is too low, by up to about half where that atom is much the lighter. The layer is held still too, so the stretch of a heavy atom's bond to one of its light atoms can be several times too low. The layer serves as the surface. Its atoms stay near their places in the lowest arrangement found in which all touch the slab, and none of the slab's moves by over about 1.8 Å. Each energy is taken against that layer alone. Whatever the equation names is added to the whole layer. Whether such a layer would form, or last at a process's temperature, isn't tested here.", "the_layer_alone_in_rev-vdW-DF2": {"copies_by_their_bonds": {"Si to 3 Ir": 8}, "contacts_of_bonding_length_between_copies": {"Si–Si": 8}}, "known_errors": ["Against 9 binding energies of H, O and small molecules on Ru, Rh and Ir, derived from measurements, the mean absolute error was 0.33 eV (29% of the mean size) in rev-vdW-DF2, 0.49 (43%) in r²SCAN+rVV10, 0.33 (29%) in optB88-vdW and 0.29 (25%) in RPBE. In rev-vdW-DF2, all of them were too strong. RPBE's error is mostly that of NH₃ and two alkanes, which it binds too weakly or not at all. In rev-vdW-DF2, 7 differences between them of over 0.2 eV (0.61 on average) were 25% off, and 100% had the right sign. So rev-vdW-DF2 missed our pass mark (0.2 eV and 25%, with differences under 50% off and 85% right in sign). Trends between faces are barely tested. No measured case had a halogen, a precursor or a large ligand, or was on Mo or a compound.", "That check is of clean faces. Among spectators only two values were checked, water's binding among O on Ru and CO's barrier to burning among O on Rh (with 0.44 of a layer, against the measured 0.5), and the mean absolute error was 0.18 eV (20% of the mean size) in rev-vdW-DF2, 0.33 (37%) in r²SCAN+rVV10, 0.18 (21%) in optB88-vdW and 0.27 (30%) in RPBE. These are too few for a pass.", "A lower arrangement may exist. A fragment that is no step's reactant has seldom had such a start.", "Of 161 random states and tops on covered faces, a search twice as long from another seed found one lower by over 0.1 eV for 29 (18%), by 1.12 eV at most, and only a higher one for 25. It found one for 1 of the 2 that had none.", "In 14 random cases with no spin in the narrower cells, VASP's r²SCAN+rVV10 gave the saddles' heights over their two ends within 0.008 eV of this program's on average (1.0% of their mean size), and 0.04 eV at worst."], "search": "The learned potential PET-MAD relaxed 40 starts, and then 16 changes to the lowest. The starts brought the free molecule down onto the layer, so a lower form may lie behind a barrier. Another learned potential relaxed the lowest again, with more starts. DFT relaxed 5 of the proposed structures.", "reaction": "Si2H6(g) → Si2H6*", "its_energy_eV": {"covered": {"rev-vdW-DF2": -0.34, "r²SCAN+rVV10": -0.36, "optB88-vdW": -0.42, "RPBE": 0.23, "range": "0.65 eV, 193% of their mean size (0.08 eV without RPBE)", "signs": "differ, but only by RPBE's"}}, "in_rev-vdW-DF2": {"bonded": "no bond to the slab", "bonds_to_the_slab_Å": "none, and the nearest contact is 2.87 Å", "own_bonds_Å": {"Si1–H2": 1.5, "Si1–H3": 1.5, "Si1–H4": 1.49, "Si1–Si5": 2.35, "Si5–H6": 1.5, "Si5–H7": 1.5, "Si5–H8": 1.49}, "bader_charge_e": -0.04, "bader_charges_e": {"Si1": 1.93, "H2": -0.66, "H3": -0.64, "H4": -0.65, "Si5": 1.93, "H6": -0.66, "H7": -0.64, "H8": -0.65}, "work_function_eV": {"the_layer_alone": 5.23, "with_it": 5.16}, "wavenumbers_cm-1": "23 34 41 52 59 119 153 355 360 415 590 593 791 872 892 897 910 911 2117 2128 2137 2146 2148 2154", "structure_Å": "Si1 0.00 0.00 4.99; H2 -0.69 -0.46 3.75; H3 -0.86 -0.35 6.16; H4 1.29 -0.73 5.12; Si5 0.35 2.32 4.94; H6 0.89 2.76 3.62; H7 1.33 2.71 6.00; H8 -0.94 3.05 5.19"}, "notes": ["On the clean face it relaxed to SiH2* + SiH* + 3 H*."], "run_times": ["a search for a fragment's layers with the learned potential PET-MAD (114 atoms): 1,962 s on 16 vCPUs (AMD EPYC).", "anneals by molecular dynamics, and relaxations with a learned potential, and not DFT (104 atoms): 110 s on one shared H100.", "relaxations with a learned potential, and not DFT, 2 runs (104 to 112 atoms): 1 to 15 s each on one shared H100.", "rev-vdW-DF2 relaxation of a slab in our DFT code, 9 runs (104 to 112 atoms): 64 to 608 s each on 16 vCPUs (AMD EPYC, Intel Xeon).", "rev-vdW-DF2 single point on a slab in our DFT code, with a search for lower electronic states, 4 runs (104 to 112 atoms): 35 to 501 s each on 16 vCPUs (AMD EPYC).", "a search for a fragment's poses with the learned potential PET-MAD (112 atoms): 272 s on 16 vCPUs (Intel Xeon).", "r²SCAN+rVV10 single point on a slab in our DFT code, with a search for lower electronic states, 2 runs (104 to 112 atoms): 284 to 671 s each on 16 vCPUs (AMD EPYC, Intel Xeon).", "optB88-vdW single point on a slab in our DFT code, with a search for lower electronic states, 2 runs (104 to 112 atoms): 68 to 95 s each on 16 vCPUs (AMD EPYC).", "RPBE single point on a slab in our DFT code, with a search for lower electronic states, 2 runs (104 to 112 atoms): 51 to 106 s each on 16 vCPUs (AMD EPYC, Intel Xeon).", "rev-vdW-DF2 force constants of an adsorbate by finite differences in our DFT code, 2 runs (112 atoms): 531 to 549 s each on 16 vCPUs (AMD EPYC)."]}